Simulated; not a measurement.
{"formula": "NaBS2", "space_group": "R-3c", "property": "point defect", "of": {"defect": "B on S's site", "site": ["S", "18e", 0.8764, 0, 0.25]}, "method": {"name": "DD-RSH-CAM supercell at one k-point, with the atoms held where r²SCAN left them after a search in PBEsol, and corrected for its size", "program": "VASP 6.6.1, with our DFT code for the band gap and the permittivities, and pydefect 0.10.1 for the correction"}, "notes": ["Only the nearest neighbours are listed, so longer bonds may be left out.", "The remaining notes are on the crystal's structure and ground state.", "The gap in r²SCAN is typically 20 to 30% too narrow, by our tests."], "caution": "Some of these results are doubtful; see the notes after them.", "values": {"host_band_gap_eV": 4.64, "stable_charges": [2, 1, 0, -1, -2], "transition_levels": [{"charges": "+2/+1", "above_valence_band_eV": 1.1, "below_conduction_band_eV": 3.55}, {"charges": "+1/0", "above_valence_band_eV": 1.47, "below_conduction_band_eV": 3.18}, {"charges": "0/-1", "above_valence_band_eV": 2.51, "below_conduction_band_eV": 2.14}, {"charges": "-1/-2", "above_valence_band_eV": 4.05, "below_conduction_band_eV": 0.59}]}, "structure": {"cell": {"a": 15.09, "c": 7.475}, "sites": [["Na", "18e", 0.4624, 0, 0.25], ["B", "18e", 0.1182, 0, 0.25], ["S", "18e", 0.2354, 0, 0.25], ["S", "18e", 0.8764, 0, 0.25]], "relaxed_in": "r²SCAN", "starting_structure": "a measured one from the Crystallography Open Database"}, "ground_state": {"method": "r²SCAN", "program": "our DFT code", "energy_above_hull_meV_per_atom": 3, "magnetic_order": "none"}, "notes_on_the_results": {"notes": ["Charges from +3 to −3 were calculated, in a supercell of 48 atoms whose images lie 10.0 Å apart. There, at one mean-value k-point, away from Γ, VASP relaxed 24 defect structures with PBEsol, and then, with r²SCAN, the best at each charge that the defect held. A relaxation stops, often at its first step in the second functional, once it is predicted to gain under 4 meV more in the first or 8 meV in the second, and that gain is counted. One that runs out of steps may have up to 50 meV left. The size correction (after Kumagai and Oba) uses a static permittivity of 7.4 to 9.5 by axis. Of two sites it is on the one that is lowest at a charge of −3, by 2.06 eV in PBEsol. Its other charges were started only there, and on another site its levels may differ.", "VASP then ran DD-RSH-CAM on seven of the defect's structures and on the perfect cell, with the atoms held. Those are the states that were stable in r²SCAN or might become so, and the hybrid hasn't tested any other charge. The valence-band top is the perfect cell's highest level, moved by r²SCAN's step from its k-point to the true top, and the gap of 4.6 eV is DD-RSH-CAM's by our DFT code. DD-RSH-CAM's share of exact exchange falls from 100% at short range to 26% at long range, which is the inverse of the crystal's electronic permittivity, and is half way between at 0.4 Å.", "As the Fermi level rises through the gap, the defect's charge goes from +2 to +1, then 0, then −1, then −2. (+2/+1) lies 1.10 eV above the valence-band top and 3.55 eV below the conduction-band bottom. (+1/0) lies 1.47 eV above the valence-band top and 3.18 eV below the conduction-band bottom. (0/−1) lies 2.51 eV above the valence-band top and 2.14 eV below the conduction-band bottom. (−1/−2) lies 4.05 eV above the valence-band top and 0.59 eV below the conduction-band bottom.", "Counting from the valence-band top, the study from r²SCAN's energies, in HSE06's gap of 3.5 eV, has (+2/+1) at 0.57 eV; (+1/0) unsettled at 0.72 eV; (0/−1) at 1.89 eV; (−1/−2) at 3.34 eV. That puts (+2/+1) 2.93 eV, (0/−1) 1.60 eV and (−1/−2) 0.15 eV below HSE06's conduction-band bottom. That study's energy at a charge of 0 isn't plain r²SCAN's, whose self-interaction tends to spread a carrier. The trapped hole's energy is taken from its orbital, as calculated in the same structure without that carrier.", "At a charge of −2, with one unpaired electron and 49% of the atoms' spin on one B, it has 3 B at 1.66 to 1.75 Å, where S had 2 B at 1.83 Å, and lies 1.3 Å off the site, and one B atom has moved 0.8 Å towards the defect's site. At a charge of −1, it has 3 B at 1.66 to 1.71 Å, where S had 2 B at 1.83 Å, and lies 1.4 Å off the site, and one B atom has moved 0.9 Å towards the defect's site. At a charge of 0, with one unpaired electron and 66% of the atoms' spin on two B, it has 3 B at 1.68 to 1.90 Å and 1 S at 1.94 Å, where S had 2 B at 1.83 Å, and lies 1.1 Å off the site, and one S atom has moved 1.6 Å towards the defect's site. At a charge of +1, it has 2 B at 1.64 Å and 1 S at 1.77 Å, where S had 2 B at 1.83 Å, and lies 0.6 Å off the site, and one S atom has moved 1.4 Å towards the defect's site. At a charge of +2, with one unpaired electron and 87% of the atoms' spin on two S and three B, it has 2 B at 1.66 Å and 2 S at 1.77 Å, where S had 2 B at 1.83 Å, and lies 0.4 Å off the site, and one S atom has moved 1.8 Å towards the defect's site.", "At a charge of −1, DD-RSH-CAM leaves a force of 0.7 eV/Å, net of any in the perfect cell, on an atom, so that state might gain up to some tenths of an eV by relaxing. With self-interaction taken out, the study in r²SCAN traps a hole 1.89 eV from the valence-band top, at a charge of 0. Methods can differ by half an eV or more on such a carrier, even on one structure."], "on_the_method": {"known_error": "This sort of defect wasn't checked systematically, but donors' levels deeper than 0.1 eV were 0.4 eV from measured ones on average, and anion vacancies' 0.2 eV."}}, "run_times": {"this_property": ["Our DFT code, r²SCAN DFPT permittivity and Born charges with their ground state (24 atoms, 32 k-points, further k-points of its own for the field's response): 36 s on 16 vCPUs (AMD EPYC).", "Our DFT code, RPA@r²SCAN dielectric matrix at one q-point with its ground state (24 atoms, 2 k-points, 2,050 empty bands, 150 eV screening cutoff): 2.4 min on 16 vCPUs (Intel Xeon).", "Our DFT code, DD-RSH-CAM single point (24 atoms, 3×3×3 k-mesh): 2.1 min on 16 vCPUs (Intel Xeon).", "Our DFT code, DD-RSH-CAM's screened stand-in single point with band energies (24 atoms, 3×3×3 k-mesh, bands at 2 k-points): 94 s on 16 vCPUs (Intel Xeon).", "Our DFT code, r²SCAN single point (24 atoms, 3×3×3 k-mesh): 10 s on 4 vCPUs (Intel Xeon).", "Our DFT code, HSE06 single point with band energies (24 atoms, 3×3×3 k-mesh, bands at 2 k-points): 94 s on 16 vCPUs (Intel Xeon).", "Our DFT code, r²SCAN single point with band energies (24 atoms, 54 k-points, bands at 4 k-points): 15 s on 4 vCPUs (Intel Xeon).", "Our DFT code, r²SCAN DFPT Γ-point phonons, permittivity and Born charges with their ground state (24 atoms, 32 k-points, further k-points of its own for the field's response): 1.8 min on 16 vCPUs (Intel Xeon).", "pydefect, finite-size charge corrections, 36 runs: 2 to 5 s each on 4 vCPUs, summing to 1.7 min.", "Its runs, timed or not, include those on the perfect crystal, and the semilocal search for the defect's structures."]}}